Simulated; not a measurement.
{"formula": "Cu2CdSiSe2S2", "space_group": "C2", "property": "point defect", "of": {"defect": "Se vacancy"}, "method": {"name": "HSE06 supercell at one k-point, with the atoms held where r²SCAN left them after a search in PBEsol, and corrected for its size", "program": "VASP 6.6.1, with our DFT code for the band gap and the permittivities, our DFT code for the step to the valence-band top, and pydefect 0.10.1 for the correction", "known_error": "Seven anion vacancies' levels were 0.5 eV from measured ones on average. Any check of this hybrid's levels against measurement, here or in the notes, used r²SCAN's step from the supercell's highest filled level to the valence-band top. None was repeated with the hybrid's own step, which is used here. That step is calculated in our DFT code, and is taken to be the same in VASP."}, "notes": ["Charges from +2 to −2 were calculated, in a supercell of 48 atoms whose images lie 10.3 Å apart. There, at one mean-value k-point, away from Γ, VASP relaxed 14 defect structures with PBEsol, and then, with r²SCAN, the best at each charge that the defect held. A relaxation stops, often at its first step in the second functional, once it is predicted to gain under 4 meV more in the first or 8 meV in the second, and that gain is counted. One that runs out of steps may have up to 50 meV left. The size correction (after Kumagai and Oba) uses a static permittivity of 9.6 to 10.7 by axis.", "Only the nearest neighbours are listed, so longer bonds may be left out.", "The remaining notes are on the crystal's structure and ground state.", "r²SCAN puts Cu's and Ag's filled d levels too high, so such a compound's gap is typically 0.6 to 1.1 eV too narrow, and can close."], "caution": "Some of these results are doubtful; see the notes after them.", "structure": {"cell": {"a": 11.878, "b": 5.59, "c": 5.598, "beta": 117.18}, "sites": [["Cu", "4c", 0.2504, 0, 0.2791], ["Cd", "2a", 0, 0.4972, 0], ["Si", "2b", 0, 0.018, 0.5], ["Se", "4c", 0.1342, 0.7866, 0.8546], ["S", "4c", 0.1269, 0.2277, 0.4059]], "relaxed_in": "r²SCAN", "starting_structure": "a calculated one from the Open Quantum Materials Database"}, "values": {"host_band_gap_eV": 1.86, "stable_charges": [2, 0, -1], "transition_levels": [{"charges": "+2/0", "above_valence_band_eV": 0.24, "below_conduction_band_eV": 1.62}, {"charges": "0/-1", "above_valence_band_eV": 1.8, "below_conduction_band_eV": 0.07}]}, "ground_state": {"method": "r²SCAN", "program": "our DFT code", "energy_above_hull_meV_per_atom": 12, "magnetic_order": "none"}, "notes_on_the_results": {"notes": ["VASP then ran HSE06 on five of the defect's structures and on the perfect cell, with the atoms held. Those are the states that were stable in r²SCAN or might become so, and the hybrid hasn't tested any other charge. The valence-band top is the perfect cell's highest level, moved by HSE06's own step from its k-point to the true top, and the gap of 1.9 eV is HSE06's by our DFT code. The step from the perfect cell's highest filled level to the valence-band top is 0.23 eV, by two HSE06 runs in our DFT code on r²SCAN's structures: the perfect supercell at its one k-point, and the crystal's own cell on a k-mesh. Having only one k-point shifts that level, usually downwards through the exact exchange, and counting the step from it cancels that error.", "As the Fermi level rises through the gap, the defect's charge goes from +2 to 0, then −1. (+2/0) lies 0.24 eV above the valence-band top and 1.62 eV below the conduction-band bottom. It takes more than one electron at once (negative U), and there the charge +1 lies 0.60 eV higher. (0/−1) lies 1.80 eV above the valence-band top and 0.07 eV below the conduction-band bottom.", "Counting from the valence-band top, the study from r²SCAN's energies, in the same gap, has (+2/0) at 0.30 eV; (0/−1) at 1.72 eV.", "At a charge of +2, its nearest Si (at first 2.29 Å away) moves about 0.9 Å outwards, its 2 nearest Cu (at first 2.44 Å away) move about 0.55 Å outwards, and its nearest Cd (at first 2.65 Å away) moves about 0.55 Å outwards. At a charge of 0, one Cd atom nearby moves 1.1 Å towards the site, and then has 1 Si at 2.66 Å, 1 S at 2.71 Å, 1 Se at 2.77 Å and 1 Cu at 3.44 Å. At a charge of −1, with one unpaired electron and 47% of the atoms' spin on one Cd and one Si, one Cd atom nearby moves 1.9 Å towards the site, and then has 1 Si at 2.69 Å, 2 Cu at 2.76 to 2.85 Å and 1 Se at 3.26 Å.", "That near the valence-band top, and at so high a charge, (+2/0) may not lie in the gap at all, given the error of the correction for the cell's size.", "The level (0/−1) lies so near the conduction-band bottom that the charge −1 may not be stable."]}, "run_times": {"this_property": ["Our DFT code, r²SCAN single point (8 atoms, 60 k-points): 9 s on 4 vCPUs (Intel Xeon 6975P-C).", "Our DFT code, HSE06 single point with band energies (8 atoms, 5×5×5 k-mesh, bands at 2 k-points): 2.1 min on 16 vCPUs (AMD EPYC).", "Our DFT code, r²SCAN single point with band energies (8 atoms, 128 k-points, bands at 4 k-points): 16 s on 4 vCPUs (AMD EPYC).", "Our DFT code, r²SCAN DFPT Γ-point phonons, permittivity and Born charges with their ground state (8 atoms, 128 k-points, 363-point k-mesh for the density and further k-points of its own for the field's response): 6.0 min on 4 vCPUs (Intel Xeon 6975P-C).", "pydefect, finite-size charge corrections, 18 runs: 2 to 3 s each on 4 vCPUs (AMD EPYC), summing to 42 s.", "Our DFT code, HSE06 single point of the perfect supercell for the step to the valence-band top (48 atoms, 1 k-point): 87 s on 16 vCPUs (Intel Xeon).", "Our DFT code, HSE06 single point with band edges for the step to the valence-band top (8 atoms, 125 k-points): 99 s on 16 vCPUs (Intel Xeon).", "Its runs, timed or not, include those on the perfect crystal, and the semilocal search for the defect's structures."]}}